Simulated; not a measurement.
{"formula": "PuIBrCl", "space_group": "Imm2", "property": "electric field gradients and quadrupole couplings", "method": {"name": "r²SCAN+rVV10", "program": "dft", "known_error": "In our tests on 74 crystals, none a known magnet or with a U, 83 quadrupole couplings lay typically 10% from the measured ones, but small ones can be far off, and in four salts with nearly degenerate d orbitals Fe's Mössbauer splittings were mostly 1.6 to 3 times too large."}, "notes": ["The gradients are for atoms at rest. Vzz is the tensor's principal value of largest size. A coupling is the size of eQVzz/h, for the isotope's tabulated quadrupole moment Q (Stone, IAEA, INDC(NDS)-0833, 2021).", "Spin–orbit coupling is left out, which can move the gradients at and beside Pu and I. In our tests it moved some heavy elements' by next to nothing, and Bi's in Bi₂Se₃ by over half.", "The gradients are those of the magnetic state, whose order, uneven filling of the orbitals or slight distortion can give a site a gradient or an asymmetry that the structure's symmetry forbids. Where it makes a site's atoms differ, the largest is given. An NQR line leaves out the hyperfine field of that order, which would split it.", "The remaining notes are on the crystal's structure and ground state.", "A partly filled 5f shell has several states in r²SCAN, and a calculation can end in one that is up to 0.1 eV per atom above the lowest, with another gap and another ranking of the magnetic orders.", "r²SCAN puts the filled 5f levels of plutonium too high and the empty ones too low, so the real gap may be much wider than r²SCAN's, as it was by 1.5 to 2 eV in our tests of three dioxides.", "r²SCAN+rVV10 can choose the wrong magnetic order, or give one to a crystal that really has none."], "caution": "The crystal's structure or ground state is in some doubt; see the notes after the results.", "values": {"sites": {"Pu": {"Vzz_1e21_V_per_m2": null}, "I": {"Vzz_1e21_V_per_m2": -18.3, "asymmetry": 0.05, "isotope": "127I", "quadrupole_coupling_size_MHz": 304, "highest_NQR_line_MHz": 91.2}, "Br": {"Vzz_1e21_V_per_m2": -11.2, "asymmetry": 0.43, "isotope": "79Br", "quadrupole_coupling_size_MHz": 83.7, "highest_NQR_line_MHz": 43.1}, "Cl": {"Vzz_1e21_V_per_m2": 5.29, "asymmetry": 0.11, "Vzz_axis": "along b (towards a neighbouring Pu)", "isotope": "35Cl", "quadrupole_coupling_size_MHz": 10.5, "highest_NQR_line_MHz": 5.24}}}, "structure": {"cell": {"a": 4.376, "b": 5.452, "c": 12.308}, "sites": [["Pu", "2a", 0, 0, 0], ["I", "2b", 0, 0.5, 0.3218], ["Br", "2b", 0, 0.5, 0.6512], ["Cl", "2b", 0, 0.5, -0.0052]], "relaxed_in": "r²SCAN+rVV10", "starting_structure": "a calculated one from the Alexandria database"}, "ground_state": {"method": "r²SCAN+rVV10", "program": "dft", "energy_above_hull_meV_per_atom": 64, "magnetic_order": "ferromagnetic", "kind_of_order_is_decided_in_this_method": false}, "notes_on_the_results": {"notes": ["In 10²¹ V/m², Vzz comes out as −4.89 (asymmetry 0.43) at Pu. That isn't given as a value, since the f shell may be partly filled, and this calculation can't be relied on for which of its orbitals are filled.", "By Löwdin's projections, Cl's p orbital along the axis of Vzz holds 1.74 electrons, and the two across it 1.83 each on average. These counts move charge from anions to cations, so they compare only between sites with like neighbours, and to about 0.03 electron. In our tests an imbalance of under 0.2 electron followed the gradient poorly.", "The remaining notes are on the crystal's structure and ground state.", "The ground state's moments on plutonium are the spins alone, without the orbital moments that spin–orbit coupling brings. The real moments on plutonium, and their order, may be quite different, or they may vanish.", "The magnetic order is undecided, since the lowest states are too close to rank with confidence."]}, "run_times": {"this_property": ["r²SCAN+rVV10 single point with electric field gradients (4 atoms, 432 k-points, spin-polarised): 2.5 min on 4 vCPUs (Intel Xeon).", "r²SCAN+rVV10 single point (4 atoms, 432 k-points, spin-polarised): 2.5 min on 4 vCPUs (Intel Xeon).", "Together these used 20 vCPU-minutes."]}}